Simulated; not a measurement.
{"formula": "Ba2Pd4InGe", "space_group": "P-3m1", "property": "electric field gradients and quadrupole couplings", "method": {"name": "r²SCAN", "program": "our DFT code", "known_error": "In our tests on 74 crystals, 83 quadrupole couplings of various elements lay typically 10% from the measured ones, and within 25% four times in five, though small ones can be far off."}, "notes": ["The gradients are for atoms at rest. Vzz is the tensor's principal value of largest size. A coupling is the size of eQVzz/h, for the isotope's tabulated quadrupole moment Q (Stone, IAEA, INDC(NDS)-0833, 2021). A site's number counts its element's sites in the structure's order.", "Spin–orbit coupling is left out, which can move the gradients at and beside In. In our tests it moved some heavy elements' by next to nothing, and Bi's in Bi₂Se₃ by over half."], "caution": "Some of these results are doubtful; see the notes after them.", "structure": {"cell": {"a": 4.528, "c": 11.186}, "sites": [["Ba", "2d", "1/3", "2/3", 0.255], ["Pd", "2d", "1/3", "2/3", 0.5396], ["Pd", "2d", "1/3", "2/3", 0.9515], ["In", "1a", 0, 0, 0], ["Ge", "1b", 0, 0, 0.5]], "relaxed_in": "r²SCAN", "starting_structure": "a calculated one from the Open Quantum Materials Database"}, "values": {"sites": {"Ba": {"Vzz_1e21_V_per_m2": -14.8, "asymmetry": 0.0, "isotope": "137Ba", "quadrupole_coupling_size_MHz": 84.6, "highest_NQR_line_MHz": 42.3}, "Pd1": {"Vzz_1e21_V_per_m2": 10.4, "asymmetry": 0.0, "isotope": "105Pd", "quadrupole_coupling_size_MHz": 166, "highest_NQR_line_MHz": 49.9}, "Pd2": {"Vzz_1e21_V_per_m2": 7.13, "asymmetry": 0.0, "isotope": "105Pd", "quadrupole_coupling_size_MHz": 114, "highest_NQR_line_MHz": 34.1}, "In": {"Vzz_1e21_V_per_m2": 16.5, "asymmetry": 0.0, "Vzz_axis": "along c", "isotope": "115In", "quadrupole_coupling_size_MHz": 308, "highest_NQR_line_MHz": 51.3}, "Ge": {"Vzz_1e21_V_per_m2": 8.04, "asymmetry": 0.0, "isotope": "73Ge", "quadrupole_coupling_size_MHz": 38.1, "highest_NQR_line_MHz": 6.35}}}, "ground_state": {"method": "r²SCAN", "program": "our DFT code", "energy_above_hull_meV_per_atom": 63, "magnetic_order": "none"}, "notes_on_the_results": {"notes": ["By Löwdin's projections, In's p orbital along the axis of Vzz holds 0.70 electrons, and the two across it 0.75 each on average. These counts move charge from anions to cations, so they compare only between sites with like neighbours, and to about 0.03 electron. In our tests an imbalance of under 0.2 electron followed the gradient poorly.", "The gradient at Pd1 and Pd2 is what is left of large parts that cancel. In our repeats of gradients over 0.3 × 10²¹ V/m² that passed our other checks, our DFT code's and VASP's sizes differed by over a quarter at 3 of 36 sites of Pd and 12 of 55 of Pt.", "At Ba, Pd1, Pd2 and Ge, a coarser mesh of k-points may change the gradient by up to a quarter, or by 0.04 × 10²¹ V/m² where it is small."]}, "run_times": {"this_property": ["Our DFT code, r²SCAN single point with electric field gradients, 2 runs (8 atoms): 12 s (1,125 k-points) and 19 s (1,944 k-points) on 16 vCPUs (AMD EPYC).", "Our DFT code, r²SCAN single point (8 atoms, 605 k-points): 26 s on 4 vCPUs (AMD EPYC).", "Together these used 10 vCPU-minutes."]}}